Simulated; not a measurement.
{"formula": "La2WO4(TeO3)2", "space_group": "C2/c", "property": "electric field gradients and quadrupole couplings", "method": {"name": "r²SCAN", "program": "dft", "known_error": "In our tests on 74 crystals, 83 quadrupole couplings of various elements lay typically 10% from the measured ones, and within 25% four times in five, though small ones can be far off."}, "notes": ["The gradients are for atoms at rest. Vzz is the tensor's principal value of largest size. A coupling is the size of eQVzz/h, for the isotope's tabulated quadrupole moment Q (Stone, IAEA, INDC(NDS)-0833, 2021). A site's number counts its element's sites in the structure's order.", "Spin–orbit coupling is left out, which can move the gradients at and beside W and Te. In our tests it moved some heavy elements' by next to nothing, and Bi's in Bi₂Se₃ by over half.", "We haven't compared a gradient at W with measurement, so the known error doesn't cover it.", "The remaining notes are on the crystal's structure and ground state.", "In a wide-gap oxide of Ti, V, Nb, Ta, Mo or W, the gap in r²SCAN is typically 0 to 15% below the measured edge of absorption, by our tests."], "structure": {"cell": {"a": 12.968, "b": 5.578, "c": 12.238, "beta": 90.01}, "sites": [["La", "8f", 0.0969, 0.2417, 0.4434], ["W", "4e", 0, 0.7093, 0.25], ["Te", "8f", 0.1922, 0.2522, 0.1436], ["O", "8f", 0.0091, 0.3975, 0.6072], ["O", "8f", 0.0831, 0.1236, 0.0608], ["O", "8f", 0.1037, 0.0848, 0.7732], ["O", "8f", 0.1224, 0.4112, 0.2583], ["O", "8f", 0.2228, 0.4761, 0.5548]], "relaxed_in": "r²SCAN", "starting_structure": "a guess, made by putting other elements into another crystal's structure, and relaxing or resizing it with learned potentials"}, "values": {"sites": {"La": {"Vzz_1e21_V_per_m2": 7.44, "asymmetry": 0.15, "Vzz_axis": "at 52° to its shortest bond (to O)", "isotope": "139La", "quadrupole_coupling_size_MHz": 37.1, "highest_NQR_line_MHz": 7.93}, "W": {"Vzz_1e21_V_per_m2": -43.8, "asymmetry": 0.13}, "Te": {"Vzz_1e21_V_per_m2": -45.7, "asymmetry": 0.1}, "O1": {"Vzz_1e21_V_per_m2": -3.97, "asymmetry": 0.77, "isotope": "17O", "quadrupole_coupling_size_MHz": 2.46, "highest_NQR_line_MHz": 0.675}, "O2": {"Vzz_1e21_V_per_m2": 11.1, "asymmetry": 0.2, "isotope": "17O", "quadrupole_coupling_size_MHz": 6.88, "highest_NQR_line_MHz": 2.05}, "O3": {"Vzz_1e21_V_per_m2": -1.84, "asymmetry": 0.45, "isotope": "17O", "quadrupole_coupling_size_MHz": 1.14, "highest_NQR_line_MHz": 0.33}, "O4": {"Vzz_1e21_V_per_m2": 11.3, "asymmetry": 0.17, "isotope": "17O", "quadrupole_coupling_size_MHz": 6.98, "highest_NQR_line_MHz": 2.08}, "O5": {"Vzz_1e21_V_per_m2": 10.1, "asymmetry": 0.21, "isotope": "17O", "quadrupole_coupling_size_MHz": 6.26, "highest_NQR_line_MHz": 1.86}}}, "ground_state": {"method": "r²SCAN", "program": "dft", "energy_above_hull_meV_per_atom": 0, "magnetic_order": "none"}, "notes_on_the_results": {"notes": ["Among the atoms of La, Vzz lies along 2 different directions."]}, "run_times": {"this_property": ["r²SCAN single point with electric field gradients (30 atoms, 108 k-points): 18 s on 16 vCPUs (Intel Xeon)."]}}